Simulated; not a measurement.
{"formula": "MnAgAu4Al2", "space_group": "R-3m", "property": "orbital make-up of the electronic states", "method": {"name": "r²SCAN, with Löwdin's projections of the states", "program": "our DFT code", "known_error": "In our tests on 61 crystals, our DFT code and VASP agreed within 0.05 eV on a centre and 1 point on a share nine times in ten, but another choice of orbitals often changes a share by 10 to 60% of itself, and typically moves a centre by 0.1 eV, or by 0.3 for an early metal's d and 0.7 for a metal's p."}, "notes": ["Our DFT code projects the states on free atoms' orbitals, made orthogonal by Löwdin's method, and our own script averages over energy, so counts and shares are approximate.", "A shell's centre is the mean energy of the middle 80% of its filled states, over all its element's atoms, and its marks are the means around their 10% and 90% points. Its count includes its share of the bonds, so a formally empty shell has one too.", "Energies are from the Fermi level, and states are counted down to −12 eV, or −17 for Al 3p. A shell may have gaps between its marks, so its centre is a mean and needn't be a level. Weight in a distant band can pull a mark far out, and the centre too.", "Densities of states are of both spins, and are converged to about 5%, except beside narrow peaks and in dips. Those at the Fermi level are averaged over about 0.1 eV, so beside a steep edge they take in its tail.", "The rest of the states lies in shells that aren't named, such as most elements' outer s, or in no orbital, as between the atoms. Most metals' empty p shells aren't projected on, so their neighbours' counts and shares take in part of that weight.", "These states are calculated without spin–orbit coupling, which would split Au 5d.", "The remaining notes are on the crystal's structure and ground state.", "r²SCAN can give a metal moments that are too large, or that the real one lacks, and can choose the wrong order."], "values": {"filled_shells": {"Mn 3d": {"electrons_per_atom": 5.6, "centre_eV": -3.36, "lower_mark_eV": -5.9, "upper_mark_eV": -1.5}, "Ag 4d": {"electrons_per_atom": 9.8, "centre_eV": -5.02, "lower_mark_eV": -6.7, "upper_mark_eV": -3.6}, "Au 5d": {"electrons_per_atom": 9.7, "centre_eV": -5.35, "lower_mark_eV": -6.9, "upper_mark_eV": -3.5}, "Al 3p": {"electrons_per_atom": 2.7, "centre_eV": -4.17, "lower_mark_eV": -7.7, "upper_mark_eV": -0.7}}, "states_at_the_fermi_level_per_eV_per_atom": 0.3, "mean_states_per_eV_per_atom_in_ranges_from_the_fermi_level": {"−1.5 to 0 eV": 0.31, "−0.3 to 0 eV": 0.31, "0 to 0.3 eV": 0.28, "0 to 1.5 eV": 0.3}, "shares_at_the_fermi_level_percent": {"Al 3p": 31, "Mn 3d": 19, "Au 5d": 13, "Ag 4d": 2, "the rest": 35}, "states_at_the_fermi_level_per_eV_per_atom_of_its_element": {"Mn 3d": 0.47, "Ag 4d": 0.056, "Au 5d": 0.077, "Al 3p": 0.38}}, "structure": {"cell": {"a": 4.524, "c": 22.236}, "sites": [["Mn", "3a", 0, 0, 0], ["Ag", "3b", 0, 0, 0.5], ["Au", "6c", 0, 0, 0.1203], ["Au", "6c", 0, 0, 0.3701], ["Al", "6c", 0, 0, 0.2483]], "relaxed_in": "r²SCAN", "starting_structure": "a calculated one from the Alexandria database"}, "ground_state": {"method": "r²SCAN", "program": "our DFT code", "energy_above_hull_meV_per_atom": 38, "magnetic_order": "antiferromagnetic"}, "notes_on_the_results": {"notes": ["Within 1.5 eV of the Fermi level the density of states, per eV and atom and averaged over about 0.1 eV, is highest (0.48) at the upper end of that range. Within 1.5 eV of the Fermi level it is lowest (0.23) at +0.50 eV."]}, "run_times": {"this_property": ["Our DFT code, r²SCAN single point with density of states (16 atoms, 9×9×9 k-mesh, 17×17×17 k-mesh for the density of states, spin-polarised): 4.4 min on 16 vCPUs (AMD EPYC)."]}}